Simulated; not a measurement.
{"formula": "CoSn(BO3)2", "space_group": "R-3", "property": "quasiparticle band gap", "method": {"name": "G₀W₀ from r²SCAN, without phonons or spin–orbit coupling, but for the values that name the coupling", "program": "VASP 6.6.1", "known_error": "In our tests on 16 magnetic insulators of 3d metals, G₀W₀ from r²SCAN missed the measured gap, mostly an optical one, by 0.35 eV on average and by 1.1 at worst, and was usually too narrow."}, "notes": ["The d orbitals of Co are filled as in the ground state, but neither r²SCAN nor G₀W₀ has a U.", "The least direct gap is taken within one spin.", "Excitations within a partly filled d shell can absorb light far below this gap.", "VASP gives the quasiparticle levels, in the ground state's magnetic order, and our own scripts extrapolate them in k-points and basis and interpolate them between k-points.", "Coordinates of k are in the reciprocal axes of the conventional cell.", "The remaining notes are on the crystal's structure and ground state.", "r²SCAN+U can choose the wrong magnetic order, or give one to a crystal that really has none."], "caution": "The crystal's structure or ground state is in some doubt; see the notes after the results.", "values": {"band_gap_eV": 4.28, "gap_type": "between opposite spins", "valence_top_at": "zone-boundary point k = (0, 0.5, 1)", "conduction_bottom_at": "Γ", "least_direct_gap_eV": 4.51, "least_direct_gap_at": "Γ", "numerical_error_eV": 0.09, "band_gap_with_spin_orbit_eV": 4.28, "band_gap_in_r²SCAN_eV": 1.89, "distance_between_the_two_spins'_valence_tops_eV": 0.88, "distance_between_the_two_spins'_conduction_bottoms_eV": 0.17, "quasiparticle_weight_at_valence_top": 0.72, "quasiparticle_weight_at_conduction_bottom": 0.83}, "structure": {"cell": {"a": 4.735, "c": 14.918}, "sites": [["Co", "3a", 0, 0, 0], ["Sn", "3b", 0, 0, 0.5], ["B", "6c", 0, 0, 0.2482], ["O", "18f", 0.0053, 0.2933, 0.2483]], "relaxed_in": "r²SCAN+U (U = 2.3 eV on Co)", "starting_structure": "a calculated one, made by putting other elements into a structure from the Materials Project or the Crystallography Open Database and relaxing it with the learned potential PET-OMat"}, "ground_state": {"method": "r²SCAN+U", "program": "our DFT code", "energy_above_hull_meV_per_atom": 0, "band_gap_eV": 3.62, "band_gap_with_spin_orbit_eV": 3.62, "magnetic_order": "ferromagnetic", "kind_of_order_is_decided_in_this_method": false}, "notes_on_the_results": {"notes": ["The valence top is in the minority spin, and the conduction bottom in the other.", "The valence top of the minority spin lies 0.88 eV above the other spin's, and the conduction bottom of the majority spin lies 0.17 eV below the other spin's. The two bottoms lie 0.07 eV apart in r²SCAN+U and 0.66 eV apart in r²SCAN (with the other spin's lower).", "By their charge within the atoms' spheres, the states at the top are 81% Co d, and those at the bottom 21% O s, 21% Sn s and 13% O p. Those at the other spin's bottom are 22% Sn s, 20% O s and 14% O p. At the k-points that were calculated, the lowest empty level with 35% or more of its charge in d orbitals lies 0.45 eV above the bottom. It has 84% in them, with most on Co. In r²SCAN a d level is the lowest. In these runs r²SCAN's own gap is 1.89 eV, and these two states lie 2.57 eV apart in it. The electrons' permittivity ε∞, in the RPA on r²SCAN's orbitals, is 3.5 on the finest mesh. The quasiparticles' weights Z are 0.72 at the top and 0.83 at the bottom.", "Convergence: meshes of 8 and 16 k-points, with the screening and the empty bands cut off at 100 eV, put the two edge states 4.10 eV apart. Extrapolating the mesh changes that by +0.02 eV, and extrapolating the basis by +0.17 eV. These steps are numerical, and only their sum is G₀W₀'s gap. The basis's effect was found on a coarse mesh, with cutoffs of up to 400 eV, and carried to these states by a fit on their orbitals. The gap's numerical error is about ±0.09 eV, mostly from the basis. The error of the conduction bottoms' distance is about ±0.06 eV.", "With spin–orbit coupling and the spins along c, the gap is 4.28 eV, the two spins' conduction bottoms lie 0.17 eV apart and the lowest empty d level lies 0.45 eV above the bottom. The shifts are those of like states in self-consistent r²SCAN+U, at the edges' k-points and others near them in energy. That run has a U of 4 eV, starts from the collinear filling of the d orbitals, and tries no other.", "The remaining notes are on the crystal's structure and ground state.", "The magnetic order is undecided, since the lowest states are too close to rank with confidence."]}, "run_times": {"this_property": ["Our DFT code, r²SCAN+U single point with band energies (10 atoms, 432 k-points, bands at 2 k-points, spin-polarised): 17 s on 4 vCPUs (Intel Xeon)."]}}